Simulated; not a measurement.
{"formula": "Au2SnGe", "space_group": "R-3m", "property": "relaxed structure and formation energy", "method": {"name": "r²SCAN", "program": "dft", "known_error": "On alloys and other crystals with few anions or none in our tests, it missed measured formation enthalpies by 0.05 eV per atom and volumes by 1.5% on average. Its competing phases and elements may have used any of our builds. Put on one zero, their energies agreed within 0.13 meV per atom in nine of ten, but about one magnetic run in fifty ended in another state."}, "notes": ["The values with spin–orbit coupling rest on a further run, with no atom moved. All the others leave it out.", "The hull is built from a list of measured and predicted phases of these elements, in the same method. Most of those were relaxed by a learned potential and then loosely by DFT, which in a few left the potential's cell as it was.", "In our tests the cohesive energies of 22 transition metals missed by 0.4 eV per atom on average, and a compound carries its elements' errors in proportion.", "The states at the Fermi level are averaged over about 0.1 eV.", "The formation energy is relative to fcc Au, grey Sn and diamond Ge.", "Our list of phases has no other structure of this formula, so none was compared.", "r²SCAN puts grey tin, the reference for Sn, about 0.1 eV per atom too far below white tin, the metal (against the real difference in Mehl et al., arXiv:2010.07168). So a metal's formation energy can be about 0.1 eV too high for each Sn atom, as our fit to measured intermetallics also finds, with a wide scatter. That changes its energy above the hull only where elemental Sn is a competing phase."], "values": {"formation_energy_eV_per_atom": 0.031, "energy_above_hull_meV_per_atom": 96, "cohesive_energy_eV_per_atom": 3.47, "band_gap_eV": 0.0, "states_at_fermi_level_per_eV_per_atom": 0.45, "unenhanced_sommerfeld_coefficient_mJ_per_K2_per_mol_of_atoms": 1.05, "density_g_per_cm3": 11.51, "volume_Å3_per_atom": 21.12, "magnetic_order": "none", "formation_energy_with_spin_orbit_eV_per_atom": 0.029, "band_gap_with_spin_orbit_eV": 0.0, "states_at_fermi_level_with_spin_orbit_per_eV_per_atom": 0.44, "dimensions_of_bonding": 3, "is_polar": false, "nearest_neighbours_Å": {"Au–Ge": 2.68, "Au–Sn": 2.85}, "neighbours": {"Au": "3 Ge at 2.68 Å and 3 Sn at 2.85 Å", "Sn": "6 Au at 2.85 Å [octahedron]", "Ge": "6 Au at 2.68 Å [octahedron, angles 84 to 96°]"}, "shortest_distances_of_other_pairs_Å": {"Au–Au": 3.6, "Sn–Ge": 3.84, "Sn–Sn": 3.98, "Ge–Ge": 3.98}, "lowest_mixture_of_other_formulas": [{"formula": "AuSn", "space_group": "P6_3/mmc", "share_of_atoms": 0.5, "formation_energy_eV_per_atom": -0.13, "structure_is_from": "the Materials Project"}, {"formula": "Au", "share_of_atoms": 0.25}, {"formula": "Ge", "share_of_atoms": 0.25}], "energy_above_that_mixture_meV_per_atom": 96}, "structure": {"cell": {"a": 3.977, "c": 18.498}, "sites": [["Au", "6c", 0, 0, 0.2416], ["Sn", "3a", 0, 0, 0], ["Ge", "3b", 0, 0, 0.5]], "relaxed_in": "r²SCAN", "before_relaxation": {"source": "a calculated one from the Alexandria database", "space_group": "C2/m", "cell": {"a": 6.708, "b": 3.963, "c": 6.983, "beta": 109.57}, "sites": [["Au", "4i", 0.2415, 0, 0.7257], ["Sn", "2a", 0, 0, 0], ["Ge", "2d", 0, 0.5, 0.5]]}}, "notes_on_the_results": {"notes": ["DFT reaches this structure both by itself and after a learned potential has taken the relaxation's first steps. No distortion of lower symmetry was looked for, except any that an order of spins or orbitals brings, so the crystal may be unstable against one.", "The crystal's relaxation began in space group C2/m with 4 atoms in the primitive cell, and ended within 0.03 Å of the higher symmetry of space group R-3m.", "No lower state came from starting with parallel or opposed spins."]}, "run_times": {"relaxation_and_ground_state": ["The learned potential PET-MAD, first guess at the structure, which DFT may not use (4 atoms): 12 s on 4 vCPUs (Intel Xeon).", "r²SCAN single point, 12 runs: from 8 s (4 atoms, 420 k-points, light settings) to 21 s (8 atoms, 210 k-points, spin-polarised, light settings) on 4 vCPUs (AMD EPYC), summing to 2.2 min.", "r²SCAN single point, 4 runs (8 atoms, spin-polarised, light settings): from 9 s (243 k-points) to 14 s (240 k-points) on 16 vCPUs (AMD EPYC), summing to 46 s.", "r²SCAN relaxation, 2 runs (4 atoms): 13 s (192 k-points, 6 steps) and 30 s (405 k-points, 10 steps) on 4 vCPUs (AMD EPYC).", "r²SCAN relaxation (4 atoms, 2,601 k-points, 15 steps): 63 s on 16 vCPUs (AMD EPYC).", "r²SCAN single point with band energies (4 atoms, 500 k-points, bands at 727 k-points): 8 s on 16 vCPUs (AMD EPYC).", "r²SCAN single point with density of states (4 atoms, 1,800 k-points): 17 s on 16 vCPUs (AMD EPYC).", "r²SCAN+SOC single point with density of states (4 atoms, 1,800 k-points): 47 s on 16 vCPUs (AMD EPYC).", "Together these used 61 vCPU-minutes."]}}